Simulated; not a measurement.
{"formula": "TiVMoCo", "space_group": "P4mm", "property": "magnetic ground state among collinear orders", "method": {"name": "r²SCAN", "program": "dft", "known_error": "On metals of V to Ni other than oxides and halides in our tests, it told rightly whether a magnet has a net moment or is an antiferromagnet in 82 of 96, made strong magnets' net moments 14% too large on average, and gave moments to 13 of 22 that have no magnetic order. Its competing phases and elements may have used any of our builds. Put on one zero, their energies agreed within 0.13 meV per atom in nine of ten, but about one magnetic run in fifty ended in another state."}, "notes": ["The moments are spins alone, and a site's is that within a sphere whose radius is about 0.4 of its atom's shortest bond.", "r²SCAN puts the magnetic metals Cr, Fe and Co too low in energy beside many of their compounds, so one that has been made can seem unstable, most of all where that element is among its competing phases.", "Plain r²SCAN's moments in the antiferromagnetic metals that we tested were about right where the measured ones are large, but 1 to 2 μB too high where those are about 2 μB or less. Plain r²SCAN also gives moments, small or large, to many metals that have no magnetic order."], "caution": "Some of these results are doubtful; see the notes after them.", "structure": {"cell": {"a": 3.049, "c": 5.98}, "sites": [["Ti", "1a", 0, 0, 0], ["V", "1a", 0, 0, 0.4902], ["Mo", "1b", 0.5, 0.5, 0.7293], ["Co", "1b", 0.5, 0.5, 0.2472]], "relaxed_in": "r²SCAN", "starting_structure": "a calculated one from the Alexandria database"}, "values": {"magnetic_order": "antiferromagnetic", "kind_of_order_is_decided_in_this_method": false, "net_moment_μB_per_formula_unit": 0.0, "site_moments_μB": {"Ti": [0.19, -0.19], "V": [0.31, -0.31], "Co": [1.33, -1.33]}, "list_of_orders": [{"order": "parallel spins on Co with V opposed", "energy_meV_per_magnetic_atom": 0}, {"order": "the ground state's order (spins opposed in none of the Co–Co pairs at 3.05 Å, none at 4.31 Å and all at 5.98 Å)", "energy_meV_per_magnetic_atom": 0.7}, {"order": "spins opposed in 1/4 of the Co–Co pairs at 3.05 Å, half at 4.31 Å and none at 5.98 Å", "energy_meV_per_magnetic_atom": 53}, {"order": "spins opposed in half of the Co–Co pairs at 3.05 Å, all at 4.31 Å and none at 5.98 Å", "energy_meV_per_magnetic_atom": 77}, {"order": "spins opposed in all of the Co–Co pairs at 3.05 Å, none at 4.31 Å and none at 5.98 Å", "energy_meV_per_magnetic_atom": 134}]}, "ground_state": {"method": "r²SCAN", "program": "dft", "energy_above_hull_meV_per_atom": 115}, "notes_on_the_results": {"notes": ["By their coarse meshes of k-points, the list's energies can be several meV off.", "The magnetic order is undecided, since the lowest states are too close to rank with confidence. One of them has a net moment of 0.5 μB per formula unit, and the values are for another. Spins are parallel out to 4.31 Å, and opposed in all of the Co–Co pairs at 5.98 Å and in none at 6.10 Å. The spins form alternating (001) layers, 6.0 Å apart.", "This is the lowest state found from ten collinear starts. The list's distances and energies, per Co, are from rougher runs with fewer k-points, on the structure relaxed from parallel spins. With the two compared states relaxed and with the full k-points, this state lies 1.3 meV per Co below the state whose large Co spins are parallel. The list leaves out further states, from +84 up."]}}